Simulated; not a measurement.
{"formula": "Ba3Al4O9", "space_group": "P-1", "property": "point defect", "of": {"defect": "interstitial Al"}, "method": {"name": "HSE06 supercell at one k-point, with the atoms held where r²SCAN left them after a search in PBEsol, and corrected for its size", "program": "VASP 6.6.1, with our DFT code for the band gap and the permittivities, and pydefect 0.10.1 for the correction", "known_error": "This sort of defect wasn't checked systematically, but donors' levels deeper than 0.1 eV were 0.3 eV from measured ones on average, and anion vacancies' 0.5 eV."}, "notes": ["Charges from +3 to +1 were calculated, in a supercell of 96 atoms whose images lie 12.1 Å apart. There, at one mean-value k-point, away from Γ, VASP relaxed nine defect structures with PBEsol, and then, with r²SCAN, the best at each charge that the defect held. A relaxation stops, often at its first step in the second functional, once it is predicted to gain under 4 meV more in the first or 8 meV in the second, and that gain is counted. One that runs out of steps may have up to 50 meV left. The size correction (after Kumagai and Oba) uses a static permittivity of 8.7 to 10.1 by axis.", "Each charge's spin was chosen at a k-point that splits degenerate levels, and in PBEsol unless another came close there, so a higher one may be the true one. Only its likeliest places were calculated, so a lower one may have been missed. Only the nearest neighbours are listed, so longer bonds may be left out.", "The remaining notes are on the crystal's structure and ground state.", "The gap in r²SCAN is typically 20 to 30% too narrow, by our tests."], "caution": "Some of these results are doubtful; see the notes after them.", "values": {"host_band_gap_eV": 5.42, "stable_charges": [3, 2, 1, 0], "further_charges_may_be_stable": true, "transition_levels": [{"charges": "+3/+2", "above_valence_band_eV": 2.3, "below_conduction_band_eV": 3.12}, {"charges": "+2/+1", "above_valence_band_eV": 3.09, "below_conduction_band_eV": 2.33}, {"charges": "+1/0", "above_valence_band_eV": null, "below_conduction_band_eV": null}]}, "structure": {"cell": {"a": 6.934, "b": 8.154, "c": 9.764, "alpha": 85.05, "beta": 73.61, "gamma": 73.7}, "sites": [["Ba", "2i", 0.0485, 0.0545, 0.1945], ["Ba", "2i", 0.1764, 0.5607, 0.1523], ["Ba", "2i", 0.3032, 0.2176, 0.4627], ["Al", "2i", 0.2607, 0.7221, 0.433], ["Al", "2i", 0.3338, 0.5581, 0.7323], ["Al", "2i", 0.414, 0.1848, 0.8057], ["Al", "2i", 0.4339, 0.8225, 0.9112], ["O", "2i", 0.0386, 0.7902, 0.371], ["O", "2i", 0.2044, 0.6995, 0.6196], ["O", "2i", 0.2317, 0.382, 0.7913], ["O", "2i", 0.2809, 0.0292, 0.8796], ["O", "2i", 0.2953, 0.6813, 0.8825], ["O", "2i", 0.3101, 0.2308, 0.1939], ["O", "2i", 0.3985, 0.5183, 0.3546], ["O", "2i", 0.4162, 0.7982, 0.0947], ["O", "2i", 0.4236, 0.8656, 0.3731]], "relaxed_in": "r²SCAN", "starting_structure": "a guess, made by putting other elements into another crystal's structure, and relaxing or resizing it with learned potentials"}, "ground_state": {"method": "r²SCAN", "program": "our DFT code", "energy_above_hull_meV_per_atom": 0, "magnetic_order": "none"}, "notes_on_the_results": {"notes": ["VASP then ran HSE06 on three of the defect's structures and on the perfect cell, with the atoms held. Those are the states that were stable in r²SCAN or might become so, and the hybrid hasn't tested any other charge. The valence-band top is the perfect cell's highest level, moved by r²SCAN's step from its k-point to the true top, and the gap of 5.4 eV is HSE06's by our DFT code.", "As the Fermi level rises through the gap, the defect's charge goes from +3 to +2, then +1, then 0. (+3/+2) lies 2.30 eV above the valence-band top and 3.12 eV below the conduction-band bottom. (+2/+1) lies 3.09 eV above the valence-band top and 2.33 eV below the conduction-band bottom. (+1/0) isn't settled: at a charge of 0, its electron might trap itself in so polar a crystal, and no distortion that would trap it was calculated. It isn't known whether the defect can turn negative.", "Counting from the valence-band top, the study from r²SCAN's energies, in the same gap, has (+3/+2) at 2.20 eV; (+2/+1) at 3.18 eV; (+1/0) not settled.", "At a charge of +3, it has 4 O at 1.69 to 1.91 Å, and one O atom has moved 0.8 Å towards it. At a charge of +2, with one unpaired electron and 45% of the atoms' spin on one Al, it has 4 O at 1.73 to 1.88 Å, and one Al atom has moved 1.3 Å away from it. At a charge of +1, it has 3 O at 1.76 to 1.93 Å, and one Al atom has moved 1.5 Å away from it.", "HSE06 often makes so wide a gap too narrow, by a few tenths of an eV or, in the widest, by over 2 eV, so levels may lie further from one edge or both than is given, and one just inside the true gap may be missed."]}, "run_times": {"this_property": ["Our DFT code, r²SCAN single point (32 atoms, 24 k-points): 9 s on 16 vCPUs (AMD EPYC).", "Our DFT code, HSE06 single point with band energies (32 atoms, 12 k-points, bands at 1 k-point): 2.8 min on 16 vCPUs (AMD EPYC).", "Our DFT code, r²SCAN single point with band energies (32 atoms, 48 k-points, bands at 4 k-points): 15 s on 16 vCPUs (AMD EPYC).", "Our DFT code, r²SCAN DFPT Γ-point phonons, permittivity and Born charges with their ground state (32 atoms, 24 k-points, further k-points of its own for the field's response): 89 s on 16 vCPUs (AMD EPYC).", "pydefect, finite-size charge corrections, 15 runs: 2 to 3 s each on 4 vCPUs (AMD EPYC), summing to 36 s.", "Its runs, timed or not, include those on the perfect crystal, and the semilocal search for the defect's structures."]}}